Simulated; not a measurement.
{"formula": "Ag7InF12", "space_group": "R-3", "property": "electric field gradients and quadrupole couplings", "method": {"name": "r²SCAN", "program": "dft", "known_error": "In our tests on 74 crystals, none a known magnet or with a U, 83 quadrupole couplings lay typically 10% from the measured ones, but small ones can be far off, and in four salts with nearly degenerate d orbitals Fe's Mössbauer splittings were mostly 1.6 to 3 times too large."}, "notes": ["The gradients are for atoms at rest. Vzz is the tensor's principal value of largest size. A coupling is the size of eQVzz/h, for the isotope's tabulated quadrupole moment Q (Stone, IAEA, INDC(NDS)-0833, 2021). A site's number counts its element's sites in the structure's order.", "Spin–orbit coupling is left out, which can move the gradients at and beside In. In our tests it moved some heavy elements' by next to nothing, and Bi's in Bi₂Se₃ by over half.", "The gradients are those of the magnetic state, whose order, uneven filling of the orbitals or slight distortion can give a site a gradient or an asymmetry that the structure's symmetry forbids. Where it makes a site's atoms differ, the largest is given. An NQR line leaves out the hyperfine field of that order, which would split it.", "The remaining notes are on the crystal's structure and ground state.", "Without a U, r²SCAN can turn an insulating oxide or halide with moments into a metal.", "r²SCAN can give a metal moments that are too large, or that the real one lacks, and can choose the wrong order."], "caution": "Some of these results are doubtful; see the notes after them.", "structure": {"cell": {"a": 12.635, "c": 6.552}, "sites": [["Ag", "3a", 0, 0, 0], ["Ag", "18f", 0.0066, 0.4355, 0.8151], ["In", "3b", 0, 0, 0.5], ["F", "18f", 0.0151, 0.8779, 0.6956], ["F", "18f", 0.0444, 0.6203, 0.791]], "relaxed_in": "r²SCAN", "starting_structure": "a calculated one from the Alexandria database"}, "values": {"sites": {"Ag1": {"Vzz_1e21_V_per_m2": -4.24, "asymmetry": 0.0}, "Ag2": {"Vzz_1e21_V_per_m2": 3.96, "asymmetry": 0.18}, "In": {"Vzz_1e21_V_per_m2": -3.38, "asymmetry": 0.0, "Vzz_axis": "along c", "isotope": "115In", "quadrupole_coupling_size_MHz": 63.1, "highest_NQR_line_MHz": 10.5}, "F1": {"Vzz_1e21_V_per_m2": 6.92, "asymmetry": 0.79}, "F2": {"Vzz_1e21_V_per_m2": 9.65, "asymmetry": 0.86}}}, "ground_state": {"method": "r²SCAN", "program": "dft", "energy_above_hull_meV_per_atom": 79, "magnetic_order": "ferromagnetic", "kind_of_order_is_decided_in_this_method": false}, "notes_on_the_results": {"notes": ["By Löwdin's projections, In's p orbital along the axis of Vzz holds 0.36 electrons, and the two across it 0.34 each on average. These counts move charge from anions to cations, so they compare only between sites with like neighbours, and to about 0.03 electron. In our tests an imbalance of under 0.2 electron followed the gradient poorly.", "At Ag1, Ag2, F1 and F2, a coarser mesh of k-points may change the gradient by up to a quarter, or by 0.04 × 10²¹ V/m² where it is small.", "Where the asymmetry is near 1, Vzz's sign and axis say little.", "The remaining notes are on the crystal's structure and ground state.", "The magnetic order is undecided, since the lowest states are too close to rank with confidence.", "The ground state's Fermi level lies about 0.4 eV below a gap of about 1.0 eV, with 2 holes between them for every 20 atoms."]}, "run_times": {"this_property": ["r²SCAN single point with electric field gradients, 2 runs (20 atoms, spin-polarised): 51 s (320 k-points) and 82 s (640 k-points) on 16 vCPUs (AMD EPYC).", "r²SCAN single point (20 atoms, 320 k-points, spin-polarised): 45 s on 16 vCPUs (AMD EPYC).", "Together these used 47 vCPU-minutes."]}}